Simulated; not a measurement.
{"formula": "MgPd6Au2", "space_group": "P4_2/mnm", "property": "band gap", "method": {"name": "HSE06, without phonons or spin–orbit coupling", "program": "dft", "known_error": "In our tests HSE06 closed several narrow gaps, of up to 0.3 eV, and an optical one of 0.75 eV. A zero can also be false where the real crystal has a lower symmetry."}, "values": {"band_gap_eV": 0.0, "band_gap_with_spin_orbit_eV": null}, "structure": {"cell": {"a": 8.403, "c": 3.967}, "sites": [["Mg", "2a", 0, 0, 0], ["Pd", "4f", 0.3342, 0.3342, 0], ["Pd", "8i", 0.0003, 0.3336, 0], ["Au", "4g", 0.3329, 0.6671, 0]], "relaxed_in": "r²SCAN", "starting_structure": "a calculated one from the Alexandria database"}, "ground_state": {"method": "r²SCAN", "program": "dft", "energy_above_hull_meV_per_atom": 0, "band_gap_eV": 0.0, "band_gap_with_spin_orbit_eV": 0.0, "magnetic_order": "none"}, "notes_on_the_results": {"notes": ["HSE06 with spin–orbit coupling wasn't run, since so plain a metal would have no gap with it either."]}, "run_times": {"this_property": ["HSE06 single point with band energies (18 atoms, 64 k-points, bands at 8 k-points): 77 s on 16 vCPUs (AMD EPYC)."]}}